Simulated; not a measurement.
{"formula": "CrTa2Te6", "space_group": "P-1", "property": "magnetic moments under pressure", "method": {"name": "r²SCAN+rVV10, from cells of slightly less and more volume with the shape and atoms relaxed, at 0 K", "program": "dft", "known_error": "In our tests of r²SCAN on three strongly magnetic metals, the net moment's fall with pressure was within 12% of the measured one in two of them, but three times too small in YFe₂, and in 29 crystals whose d ln m/d ln V was 1 or more, another meta-GGA found no magnetic order in half, and typically differed by a factor of two in the rest."}, "notes": ["Its molecules, chains or layers are only weakly bound to one another, so the modulus, and any slope per GPa, is rough.", "The values leave out spin–orbit coupling.", "The remaining notes are on the crystal's structure and ground state.", "r²SCAN+rVV10 can give a metal moments that are too large, or that the real one lacks, and can choose the wrong order."], "caution": "The crystal's structure or ground state is in some doubt; see the notes after the results.", "values": {"log_moment_slope_with_log_volume": 0.85, "hydrostatic_bulk_modulus_GPa": 25.6}, "structure": {"cell": {"a": 8.954, "b": 11.057, "c": 11.108, "alpha": 84.6, "beta": 83.78, "gamma": 67.06}, "sites": [["Cr", "2i", 0.0019, 0.3677, 0.1284], ["Cr", "2i", 0.0084, 0.8667, 0.6272], ["Ta", "2i", 0.3159, 0.0503, 0.1317], ["Ta", "2i", 0.3254, 0.5485, 0.6224], ["Ta", "2i", 0.3507, 0.7726, 0.3739], ["Ta", "2i", 0.3551, 0.2843, 0.8548], ["Te", "2i", 0.0013, 0.3776, 0.3744], ["Te", "2i", 0.0036, 0.8838, 0.3832], ["Te", "2i", 0.0073, 0.3842, 0.8828], ["Te", "2i", 0.0076, 0.8768, 0.8746], ["Te", "2i", 0.3208, 0.0416, 0.3787], ["Te", "2i", 0.3212, 0.7893, 0.1237], ["Te", "2i", 0.3228, 0.2894, 0.6134], ["Te", "2i", 0.3269, 0.5444, 0.8737], ["Te", "2i", 0.3279, 0.537, 0.3703], ["Te", "2i", 0.333, 0.292, 0.1161], ["Te", "2i", 0.3372, 0.0409, 0.8741], ["Te", "2i", 0.3389, 0.7912, 0.6258]], "relaxed_in": "r²SCAN+rVV10", "starting_structure": "a guess, made by putting other elements into another crystal's structure, and relaxing or resizing it with learned potentials"}, "ground_state": {"method": "r²SCAN+rVV10", "program": "dft", "energy_above_hull_meV_per_atom": 32, "magnetic_order": "ferrimagnetic", "kind_of_order_is_decided_in_this_method": false}, "notes_on_the_results": {"notes": ["With 2% less and more volume (steps of 0.02 in ln V), and the shape and atoms relaxed, in the same magnetic order, the pressure changes by +0.55 and −0.48 GPa, which is a bulk modulus of 25.6 GPa. Each 1% of volume changes a by 0.43%, b by 0.34% and c by 0.35%, and the angles too.", "The integral of the spin density's size, which is 0.49 μB per atom, changes by −2.10% when squeezed and by +1.31% when stretched, so d ln m/d ln V is 0.85. The net moment changes by −0.053 and +0.020 μB per formula unit.", "The remaining notes are on the crystal's structure and ground state.", "The crystal's relaxation began in space group C2/m with 9 atoms in the primitive cell, and didn't keep that symmetry.", "The magnetic order is undecided, since the order that was lowest in rougher runs has no final run on this structure.", "The pattern of the opposed spins is in doubt, since the order that was lowest in rougher runs seems to lack a change of structure by which the ground state gained.", "Against the structure on which the magnetic orders were first compared, the lowest one's relaxation shifts atoms by up to 0.27 Å."]}, "run_times": {"this_property": ["r²SCAN+rVV10 relaxation in a fixed cell, 11 runs (36 atoms, 120 k-points, spin-polarised): from 7.2 min (3 steps) to 21 min (8 steps) on 16 vCPUs (AMD EPYC), summing to 2.5 h."]}}